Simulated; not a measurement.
{"formula": "HfPd3", "space_group": "P6_3/mmc", "property": "Seebeck coefficient against doping and temperature", "of": {"carriers": "electrons"}, "method": {"name": "Boltzmann equation at a constant relaxation time, on r²SCAN's bands with spin–orbit coupling", "program": "The DFT code and BoltzTraP2 26.3.1", "known_error": "In our tests on six undoped semimetals at 300 K, it had the wrong sign in four, and missed the measured coefficients by 9 to 177 μV/K. In later tests with the DFT code on ScAs and WSi₂, whose bands overlap by over 1 eV, it had the right signs, and missed their small coefficients by up to 7 μV/K. Our only test on a doped crystal whose bands overlap by over 0.1 eV in r²SCAN was Cu₃SbSe₄, which is really a semiconductor, and there it missed measured coefficients by up to 340 μV/K. Our checks add no k-points between the lines that a note describes, so a value can occasionally be off by several times what they show, above all where many bands cross near an edge, as in a supercell."}, "notes": ["Each mass is that of one parabolic band with as many electrons and the same conductivity or Seebeck coefficient. Those are of the electrons alone, and count the undoped crystal's own among them.", "The values without an axis are for grains of all orientations side by side.", "While one sign of carrier conducts, the coefficient depends on how the relaxation time changes with energy, and not on its length. The second set of values has scattering in proportion to the density of states, which in doped crystals missed measurements by more, nearly always falling short, and sometimes had the wrong sign. Among undoped semimetals it had the measured sign in CoSi, NbP, NbAs, TaAs and ScAs, but on r²SCAN's bands not in Fe₂VAl.", "Doping only moves the Fermi level in the static crystal's bands, which is crude at 10²¹ per cm³. Phonon drag and polarons are left out, and whether the crystal can be so doped or so heated isn't calculated."], "caution": "Some of these results are doubtful; see the notes after them.", "structure": {"cell": {"a": 5.62, "c": 9.228}, "sites": [["Hf", "2a", 0, 0, 0], ["Hf", "2c", "1/3", "2/3", 0.25], ["Pd", "6g", 0.5, 0, 0], ["Pd", "6h", 0.8309, 0.6618, 0.25]], "relaxed_in": "r²SCAN", "starting_structure": "a measured one from the Crystallography Open Database"}, "values": {"net_doping_per_cm3": [1e+18, 1e+19, 1e+20, 1e+21], "seebeck_coefficient_microvolt_per_K": {"300 K": [2, 2, 2, 2], "600 K": [4, 4, 4, 5], "900 K": [8, 8, 8, 8]}, "seebeck_coefficient_with_scattering_by_density_of_states_microvolt_per_K": {"300 K": [14, 14, 13, 4], "600 K": [21, 21, 21, 14], "900 K": [30, 30, 30, 25]}, "seebeck_coefficient_by_axis_microvolt_per_K": {"a": {"300 K": [6, 6, 6, 7], "600 K": [12, 12, 12, 12], "900 K": [18, 18, 18, 18]}, "c": {"300 K": [-4, -4, -4, -3], "600 K": [-7, -7, -6, -4], "900 K": [-7, -7, -7, -4]}}, "conductivity_over_relaxation_time_1e18_per_ohm_m_s": {"300 K": [160, 160, 160, 150], "600 K": [160, 160, 160, 150], "900 K": [160, 160, 160, 150]}, "conductivity_over_relaxation_time_by_axis_1e18_per_ohm_m_s": {"a": {"300 K": [140, 140, 140, 130], "600 K": [140, 140, 140, 130], "900 K": [140, 140, 140, 130]}, "c": {"300 K": [200, 200, 200, 210], "600 K": [200, 200, 200, 200], "900 K": [200, 200, 200, 200]}}, "undoped_seebeck_coefficient_microvolt_per_K": {"300 K": 2, "600 K": 4, "900 K": 8}, "undoped_seebeck_coefficient_with_scattering_by_density_of_states_microvolt_per_K": {"300 K": 14, "600 K": 21, "900 K": 30}, "undoped_seebeck_coefficient_by_axis_microvolt_per_K": {"a": {"300 K": 6, "600 K": 12, "900 K": 18}, "c": {"300 K": -4, "600 K": -7, "900 K": -7}}, "undoped_conductivity_over_relaxation_time_1e18_per_ohm_m_s": {"300 K": 160, "600 K": 160, "900 K": 160}, "undoped_conductivity_over_relaxation_time_by_axis_1e18_per_ohm_m_s": {"a": {"300 K": 140, "600 K": 140, "900 K": 140}, "c": {"300 K": 200, "600 K": 200, "900 K": 200}}, "undoped_carriers_of_each_sign_per_cm3": {"300 K": 1.3e+21, "600 K": 1.3e+21, "900 K": 1.4e+21}, "fermi_level_above_the_conduction_band_bottom_eV": {"300 K": [0.36, 0.36, 0.37, 0.46], "600 K": [0.35, 0.36, 0.37, 0.46], "900 K": [0.35, 0.35, 0.36, 0.45]}, "conductivity_mass_in_electron_masses": {"300 K": [0.73, 0.73, 0.74, 0.87], "600 K": [0.76, 0.77, 0.78, 0.9], "900 K": [0.81, 0.81, 0.82, 0.94]}, "seebeck_mass_in_electron_masses": {"300 K": [0.93, 0.93, 0.92, 0.76], "600 K": [0.92, 0.92, 0.91, 0.79], "900 K": [0.91, 0.9, 0.9, 0.81]}, "overlap_of_these_bands_eV": 1.18}, "ground_state": {"method": "r²SCAN", "program": "dft", "energy_above_hull_meV_per_atom": 0, "magnetic_order": "none"}, "notes_on_the_results": {"notes": ["The undoped crystal's own electrons and holes change the coefficient by 10 μV/K or more up to 10²¹ per cm³ at 300 K, up to 10²¹ at 600 K and up to 10²¹ at 900 K, and the second set's often at heavier doping and lower temperature too. Those values, of which some even have their sign reversed, hang on the overlap, and on giving electrons and holes the same relaxation time. HSE06 gives these bands no gap.", "The bands have an overlap of 1.18 eV, against an overlap of 1.12 eV without spin–orbit coupling. A narrow gap or an overlap can change much with the method, and these results with it.", "Within 0.3 eV of their bottom, the conduction bands have minima at K (2 valleys). Valleys with a barrier of under 15 meV between them count as one. Where two bands cross, the interpolation can make the crossing look like a valley.", "The sums count the calculated bands' states within 1.2 eV of the band edges, with BoltzTraP2's limit on the Fermi function's argument (fd._FD_XMAX) set to 60. For the second set, our script finds the mean squared velocity at each energy in bins of 0.005 meV, on up to eight randomly shifted k-meshes.", "BoltzTraP2 interpolated the bands from 2,701 k-points that symmetry leaves distinct, and misses further points in and around the overlap by about 1 meV. The crystal's lattice planes lie up to 9.2 Å apart, so each k-point near a band edge was put on a line of 16 across the zone, at right angles to those planes. As a check, the sums were repeated with lines of half as many, and with a Fourier series that is smoother from one line to the next, and on a coarser mesh of the interpolated bands, each time with other random shifts. That changes the given tables of Seebeck coefficients and conductivities by 1% or less, with a coefficient's size taken as at least 86 μV/K and at most 500.", "If the real crystal has a gap, even HSE06 may leave it too narrow or closed, since the structure was relaxed without one, which can move the bonds that set it.", "The undoped values hang on the overlap, and the coefficient above all on the assumption that electrons and holes have the same relaxation time.", "No doping that was calculated gives the coefficient the carriers' own sign, so they have no power factor."]}, "run_times": {"this_property": ["r²SCAN+SOC single point with band energies, 8 runs (16 atoms, 320 k-points): from 57 s (bands at 24 k-points) to 2.8 min (bands at 81 k-points) on 16 vCPUs, summing to 14 min.", "r²SCAN+SOC single point with band energies, 18 runs (16 atoms, 320 k-points): from 85 s to 7.7 min (both of those: bands at 117 k-points) on 16 vCPUs (Intel Xeon), summing to 71 min.", "BoltzTraP2, band interpolation and Boltzmann transport, 4 runs (16 atoms, 28 bands): from 85 s to 2.7 min (both of those: 2,701 irreducible k-points) on 4 vCPUs (AMD EPYC), summing to 8.7 min.", "BoltzTraP2, band interpolation and search for valleys (16 atoms, 28 bands, 605 irreducible k-points): 12 s on 4 vCPUs (AMD EPYC).", "Together these used 23 vCPU-hours."]}}